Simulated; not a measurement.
{"material": "amorphous Ca₀.₉Hf₀.₁O₁.₁ on GaN", "family": "amorphous insulators on GaN and silicon carbide", "design": {"channel": "GaN", "host": "Ca", "guest": "Hf", "share": 0.1, "nitrogen": 0}, "what": "one cell of amorphous Ca₀.₉Hf₀.₁O₁.₁", "formula": "Ca47Hf5O57", "method": "Quenched from the melt with the learned potential PET-MAD, which also gave the vibrations, and relaxed with its cell in r²SCAN (our DFT code). The gap with vibrations is from one snapshot, so its difference from the gap at rest is noisy. A gap is at Γ. It passes over one filled level for every 20 anions, and up to as many empty ones that are spread over fewer than ten atoms. The optical permittivity is from r²SCAN in VASP.", "check_against_measurements": {"summary": "Barriers for holes were compared with 18 photoemission values from three groups, mostly of simple oxides on GaN. A change of insulator within one group's values was 0.63 eV off, against 1.03 eV for predicting no change, but among the metal oxides alone it was hardly better than predicting no change. Barriers for electrons failed the same check (1.6 eV off, no better than no change), and oxynitrides, the interface's own dipole and the other properties are unchecked.", "properties": {"barrier for holes": {"bar": "missed, with an error in a change of 0.63 eV, where 0.5 was allowed and predicting no change gives 1.03", "least_change_taken_as_resolved": "0.65 eV"}}, "failed": {"barrier for electrons": "an error in a change of 1.63 eV, against a bar of 0.50 and 1.60 for predicting no change"}}, "known_limit": "Against 12 measured cases on GaN and SiC, ten of this method's conduction edges were within about 0.8 eV, as often high as low. MgO's was about 3 eV too low, and that of an oxide of Al and Ti 1.5 eV too high. So a change in the barrier for electrons between insulators was no better than predicting none.", "caveats": ["By our own rule, a cell is partly crystallised if its cations' strongest Bragg peak is over half a perfect crystal's. Glassy ones have 0.15 to 0.4 of it, and some lie between.", "The hybrid's gaps of these glasses can miss those of real films by about 2 eV either way. Silica's is 9.9 eV against a measured 8.9 (Afanas'ev and Stesmans, 2000), and MgO's barriers on GaN are 2.3 eV for holes and 0.1 for electrons, against a measured 1.2 and 2.8 (Supardan and colleagues, 2019)."], "quench_ps": 13.8, "partly_crystallised": false, "gap_ev": {"r2scan": 3.006, "hse06": 3.971, "dielectric_dependent_pbe0": 5.17, "dielectric_dependent_pbe0_with_vibrations": 4.9}, "cations": {"Ca": {"anions_around": 5.043, "median_bond_angstrom": 2.331}, "Hf": {"anions_around": 5.4, "median_bond_angstrom": 2.074}}, "largest_force_left_ev_angstrom": 0.114, "structure_from_learned_potential": {"lattice_angstrom": [[12.291, 0.0, 0.0], [0.0, 12.291, 0.0], [0.0, 0.0, 12.291]], "sites_fractional": [["Ca", 0.6568, 0.335, 0.7324], ["O", 0.3645, 0.6348, 0.5334], ["O", 0.8157, 0.2409, 0.0994], ["Ca", 0.8173, 0.937, 0.775], ["O", 0.2242, 0.9139, 0.121], ["O", 0.2218, 0.3864, 0.3749], ["O", 0.7839, 0.7626, 0.7283], ["O", 0.4608, 0.2908, 0.358], ["Ca", 0.2657, 0.1033, 0.0868], ["O", 0.1933, 0.7569, 0.3772], ["Ca", 0.1328, 0.2186, 0.3511], ["O", 0.0856, 0.3592, 0.7695], ["O", 0.7478, 0.5606, 0.9265], ["O", 0.8927, 0.0337, 0.9139], ["O", 0.8065, 0.9985, 0.5992], ["Ca", 0.6032, 0.7889, 0.7193], ["Ca", 0.601, 0.9589, 0.1143], ["O", 0.0197, 0.3138, 0.2506], ["Ca", 0.9915, 0.7438, 0.3634], ["Ca", 0.731, 0.1088, 0.4606], ["O", 0.2699, 0.3956, 0.6532], ["Ca", 0.034, 0.4392, 0.3945], ["Ca", 0.2773, 0.9957, 0.6426], ["Ca", 0.4017, 0.1233, 0.4174], ["Ca", 0.2223, 0.571, 0.4063], ["Hf", 0.7594, 0.5532, 0.3806], ["O", 0.7033, 0.2323, 0.3398], ["O", 0.9708, 0.8297, 0.5253], ["Ca", 0.5035, 0.7416, 0.015], ["Ca", 0.8737, 0.3145, 0.5755], ["Ca", 0.5732, 0.5169, 0.9104], ["O", 0.9781, 0.8176, 0.2005], ["O", 0.5494, 0.1828, 0.7966], ["Ca", 0.2226, 0.3016, 0.9227], ["Ca", 0.309, 0.5492, 0.9908], ["O", 0.5042, 0.6548, 0.7979], ["Ca", 0.0677, 0.0476, 0.8567], ["O", 0.916, 0.7573, 0.9852], ["O", 0.3113, 0.1801, 0.5743], ["O", 0.5604, 0.0786, 0.5051], ["Ca", 0.5727, 0.1936, 0.2236], ["Ca", 0.4104, 0.5153, 0.7015], ["O", 0.1046, 0.5505, 0.5487], ["O", 0.507, 0.3822, 0.6175], ["Ca", 0.1436, 0.2321, 0.6329], ["Ca", 0.7845, 0.4225, 0.0408], ["Ca", 0.5343, 0.9209, 0.4249], ["Ca", 0.0789, 0.7303, 0.6208], ["O", 0.3404, 0.9339, 0.8199], ["Ca", 0.9386, 0.4455, 0.8464], ["O", 0.498, 0.3271, 0.1169], ["O", 0.2778, 0.1494, 0.2594], ["Ca", 0.0674, 0.6928, 0.913], ["Ca", 0.8256, 0.5896, 0.6827], ["Ca", 0.7506, 0.1592, 0.9588], ["O", 0.8544, 0.43, 0.4284], ["Ca", 0.3329, 0.3267, 0.2223], ["O", 0.4354, 0.7745, 0.3566], ["O", 0.1269, 0.1568, 0.9869], ["Hf", 0.3146, 0.7889, 0.4721], ["Hf", 0.2789, 0.8798, 0.967], ["O", 0.8119, 0.7011, 0.3417], ["O", 0.6567, 0.3353, 0.9262], ["O", 0.2466, 0.5839, 0.7866], ["O", 0.2411, 0.8145, 0.6215], ["O", 0.9658, 0.4106, 0.0162], ["O", 0.1521, 0.6243, 0.0537], ["O", 0.3452, 0.9493, 0.461], ["O", 0.718, 0.2332, 0.5927], ["O", 0.7565, 0.4968, 0.2124], ["Hf", 0.146, 0.4947, 0.6984], ["Ca", 0.0877, 0.4772, 0.1372], ["O", 0.326, 0.7335, 0.9492], ["Ca", 0.3641, 0.9199, 0.2419], ["Ca", 0.8339, 0.3209, 0.2649], ["Ca", 0.7843, 0.8002, 0.5337], ["O", 0.6724, 0.7964, 0.0708], ["O", 0.6368, 0.9462, 0.8065], ["Ca", 0.7606, 0.7347, 0.9157], ["Ca", 0.3546, 0.3559, 0.4956], ["O", 0.73, 0.614, 0.5317], ["O", 0.6005, 0.5122, 0.3747], ["O", 0.8216, 0.4135, 0.7144], ["O", 0.0133, 0.5948, 0.7553], ["O", 0.1209, 0.877, 0.9156], ["O", 0.5858, 0.1244, 0.0295], ["O", 0.4848, 0.5726, 0.0615], ["Ca", 0.9946, 0.2456, 0.0793], ["Ca", 0.984, 0.0154, 0.5565], ["O", 0.4332, 0.9177, 0.0442], ["O", 0.5196, 0.0159, 0.2651], ["Ca", 0.3377, 0.7431, 0.763], ["O", 0.2398, 0.3912, 0.0734], ["Ca", 0.4887, 0.0278, 0.8895], ["O", 0.0728, 0.583, 0.2945], ["Ca", 0.5396, 0.6544, 0.4721], ["Ca", 0.9799, 0.9099, 0.0446], ["Ca", 0.4066, 0.2621, 0.7181], ["Ca", 0.8263, 0.715, 0.1536], ["O", 0.5982, 0.8112, 0.5458], ["O", 0.1079, 0.0587, 0.682], ["O", 0.4306, 0.39, 0.8661], ["O", 0.0171, 0.209, 0.5022], ["Ca", 0.566, 0.4841, 0.1967], ["Ca", 0.6072, 0.3339, 0.4622], ["O", 0.3663, 0.1781, 0.945], ["Ca", 0.143, 0.7436, 0.1854], ["Ca", 0.6329, 0.0775, 0.6679], ["Hf", 0.5071, 0.2682, 0.9644]]}, "structure_after_r2scan": {"lattice_angstrom": [[12.193, 0.48, -0.077], [0.48, 12.086, -0.057], [-0.077, -0.057, 12.061]], "sites_fractional": [["Ca", 0.6535, 0.3288, 0.7285], ["O", 0.3636, 0.6051, 0.5004], ["O", 0.7803, 0.258, 0.1115], ["Ca", 0.846, 0.9145, 0.8341], ["O", 0.1813, 0.8932, 0.1088], ["O", 0.2224, 0.3743, 0.3741], ["O", 0.7872, 0.7718, 0.7321], ["O", 0.4756, 0.2797, 0.3617], ["Ca", 0.2908, 0.1263, 0.0664], ["O", 0.2145, 0.7529, 0.3544], ["Ca", 0.1383, 0.2083, 0.3409], ["O", 0.0866, 0.3514, 0.7579], ["O", 0.745, 0.5699, 0.9], ["O", 0.8989, 0.0607, 0.9676], ["O", 0.8813, 0.0438, 0.7121], ["Ca", 0.6083, 0.8147, 0.6807], ["Ca", 0.5621, 0.971, 0.1357], ["O", 0.0207, 0.3045, 0.2379], ["Ca", 0.9968, 0.7472, 0.3685], ["Ca", 0.7126, 0.0817, 0.4331], ["O", 0.2662, 0.3941, 0.6553], ["Ca", 0.0373, 0.4382, 0.3973], ["Ca", 0.2951, 0.9936, 0.6303], ["Ca", 0.4187, 0.1052, 0.4018], ["Ca", 0.2202, 0.5707, 0.3984], ["Hf", 0.7553, 0.5729, 0.3867], ["O", 0.7345, 0.2398, 0.3553], ["O", 0.9872, 0.8469, 0.5284], ["Ca", 0.4647, 0.7539, 0.1057], ["Ca", 0.857, 0.2939, 0.5473], ["Ca", 0.5658, 0.5396, 0.9008], ["O", 0.9704, 0.8178, 0.2071], ["O", 0.5707, 0.1832, 0.8068], ["Ca", 0.1939, 0.2999, 0.9134], ["Ca", 0.3099, 0.5407, 0.9949], ["O", 0.5154, 0.6496, 0.7469], ["Ca", 0.044, 0.0607, 0.8367], ["O", 0.8848, 0.7888, 0.9787], ["O", 0.344, 0.175, 0.5719], ["O", 0.6809, 0.9369, 0.5437], ["Ca", 0.6142, 0.2107, 0.2148], ["Ca", 0.3867, 0.5153, 0.7045], ["O", 0.0954, 0.5641, 0.5412], ["O", 0.5106, 0.399, 0.6163], ["Ca", 0.159, 0.236, 0.6201], ["Ca", 0.7789, 0.4368, 0.0337], ["Ca", 0.5944, 0.849, 0.385], ["Ca", 0.1124, 0.7488, 0.6254], ["O", 0.3437, 0.9326, 0.8176], ["Ca", 0.9299, 0.4136, 0.8289], ["O", 0.4965, 0.3384, 0.1227], ["O", 0.2935, 0.1332, 0.2529], ["Ca", 0.0388, 0.6897, 0.9043], ["Ca", 0.8014, 0.5879, 0.7141], ["Ca", 0.7343, 0.1605, 0.9642], ["O", 0.8573, 0.4446, 0.4272], ["Ca", 0.341, 0.3202, 0.2287], ["O", 0.4374, 0.8017, 0.2902], ["O", 0.1311, 0.1447, 0.9785], ["Hf", 0.3511, 0.7814, 0.4569], ["Hf", 0.2582, 0.8859, 0.9593], ["O", 0.7962, 0.73, 0.3551], ["O", 0.6463, 0.3524, 0.9269], ["O", 0.2198, 0.6133, 0.758], ["O", 0.2709, 0.8107, 0.6046], ["O", 0.959, 0.383, 0.0042], ["O", 0.1349, 0.6046, 0.036], ["O", 0.329, 0.9523, 0.4409], ["O", 0.698, 0.207, 0.5795], ["O", 0.7559, 0.5244, 0.2113], ["Hf", 0.1283, 0.5005, 0.6908], ["Ca", 0.0792, 0.4559, 0.1285], ["O", 0.3267, 0.7375, 0.9571], ["Ca", 0.2913, 0.9302, 0.2545], ["Ca", 0.8408, 0.3383, 0.2645], ["Ca", 0.8158, 0.8001, 0.551], ["O", 0.6424, 0.8035, 0.0963], ["O", 0.6458, 0.9347, 0.8295], ["Ca", 0.7147, 0.7557, 0.9229], ["Ca", 0.3619, 0.3557, 0.4966], ["O", 0.7254, 0.6335, 0.5437], ["O", 0.6061, 0.5171, 0.3861], ["O", 0.8103, 0.3966, 0.6933], ["O", 0.9911, 0.5739, 0.7636], ["O", 0.1043, 0.8738, 0.8858], ["O", 0.5696, 0.1301, 0.0402], ["O", 0.483, 0.579, 0.0659], ["Ca", 0.9725, 0.212, 0.0709], ["Ca", 0.9964, 0.0306, 0.5721], ["O", 0.3896, 0.9538, 0.0547], ["O", 0.5847, 0.032, 0.309], ["Ca", 0.3517, 0.7514, 0.7641], ["O", 0.2455, 0.3739, 0.0731], ["Ca", 0.488, 0.0302, 0.8881], ["O", 0.0645, 0.5785, 0.2853], ["Ca", 0.5436, 0.5958, 0.549], ["Ca", 0.9931, 0.9171, 0.0578], ["Ca", 0.4107, 0.2581, 0.725], ["Ca", 0.8168, 0.7349, 0.1608], ["O", 0.5049, 0.7812, 0.5248], ["O", 0.1338, 0.0691, 0.6772], ["O", 0.4245, 0.4186, 0.8691], ["O", 0.0255, 0.2134, 0.4925], ["Ca", 0.5666, 0.493, 0.2035], ["Ca", 0.6132, 0.3382, 0.4613], ["O", 0.3681, 0.2009, 0.9098], ["Ca", 0.1355, 0.7222, 0.1771], ["Ca", 0.6925, 0.0635, 0.6908], ["Hf", 0.5017, 0.2876, 0.9637]]}, "run_times": ["r²SCAN and HSE06 on the channel's crystal in our DFT code (4 atoms): 11 s on 16 vCPUs (Intel Xeon).", "melt, quench and vibrations of the glass with PET-MAD, 6 runs (109 atoms): 2,020 to 2,781 s each on 4 vCPUs (AMD EPYC).", "r²SCAN relaxation of the glass in our DFT code, 6 runs (109 atoms): 121 to 894 s each on 16 vCPUs (AMD EPYC).", "levels of the glass in our DFT code, once with HSE06 and twice with dielectric-dependent PBE0, 6 runs (109 atoms): 330 to 530 s each on 16 vCPUs (AMD EPYC).", "melt and quench of the insulator on the channel with PET-MAD, 10 runs (292 atoms): 1,151 to 2,296 s each on 16 vCPUs (AMD EPYC).", "r²SCAN relaxation of the stack in our DFT code, 10 runs (382 atoms): 377 to 1,140 s each on 16 vCPUs (AMD EPYC, Intel Xeon)."]}